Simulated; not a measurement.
{"formula": "Ag6AuIn", "space_group": "P4/mmm", "property": "Mössbauer parameters", "of": {"nucleus": "197Au"}, "method": {"name": "r²SCAN", "program": "dft", "known_error": "Those of linear gold(I) were 11 to 38% too small, and those of square-planar gold(III) up to 1.9 mm/s off, most of all where the measured one is near zero."}, "notes": ["Spin–orbit coupling is left out, which can move the gradients at and beside Au and In. In our tests it moved some heavy elements' by next to nothing, and Bi's in Bi₂Se₃ by over half."], "values": {"sites": {"Au": {"isomer_shift_mm_per_s": null, "quadrupole_splitting_mm_per_s": 0.18, "Vzz_1e21_V_per_m2": 1.67, "asymmetry": 0, "Vzz_axis": "along c"}}}, "structure": {"cell": {"a": 4.153, "c": 8.273}, "sites": [["Ag", "1a", 0, 0, 0], ["Ag", "1b", 0, 0, 0.5], ["Ag", "4i", 0, 0.5, 0.2456], ["Au", "1c", 0.5, 0.5, 0], ["In", "1d", 0.5, 0.5, 0.5]], "relaxed_in": "r²SCAN", "starting_structure": "a calculated one from the Alexandria database"}, "ground_state": {"method": "r²SCAN", "program": "dft", "energy_above_hull_meV_per_atom": 24, "magnetic_order": "none"}, "notes_on_the_results": {"notes": ["The parameters are for atoms at rest. Velocities are for the γ ray of 77.3 keV. The splitting has the sign of eQVzz, for the ground level's tabulated quadrupole moment Q of +547 mb (Stone, IAEA, INDC(NDS)-0833, 2021).", "At Au the isomer shift comes out as +1.47 mm/s.", "By Löwdin's projections in the DFT code, Au's d orbitals hold 9.80 electrons, and dxy + dx²−y² − (dxz + dyz)/2 − dz² is 0.00, with z along the axis of Vzz. These counts move charge from anions to cations, so they compare only between sites with like neighbours, and to about 0.03 electron. A positive imbalance makes Vzz more positive, but uneven p orbitals, which aren't counted, often outweigh it.", "The isomer shift is against a source in Pt, from the density at the nucleus by a straight line that is fitted to the measured shifts of 12 sites. It misses those by nearly a fifth of their range, so the shift isn't given as a value."]}, "run_times": {"this_property": ["r²SCAN single point with electric field gradients (8 atoms, 2,744 k-points): 1.7 min on 4 vCPUs (Intel Xeon).", "r²SCAN single point with electric field gradients on a coarser k-mesh as a check (8 atoms, 1,280 k-points): 46 s on 4 vCPUs (Intel Xeon).", "r²SCAN single point (8 atoms, 576 k-points): 16 s on 4 vCPUs (AMD EPYC).", "Together these used 11 vCPU-minutes."]}}